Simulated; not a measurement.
{"formula": "Tl4PbTe3", "space_group": "I4/mcm", "property": "relaxed structure and ground state", "method": {"name": "BEEF-vdW", "program": "VASP 6.6.1", "in_general": "The crystal is relaxed with density functional theory in VASP, a plane-wave PAW code, using BEEF-vdW, a nonlocal van der Waals functional that was trained on molecules, solids and surfaces, with spin. DFT starts from a learned potential's guess (PET-MAD or PET-OMat) where that lies near the starting structure, and from the starting structure too where the guess goes far. A few collinear magnetic orders are tried wherever a moment survives, and the relaxation keeps the starting symmetry unless such an order lowers it. All this is at 0 K, for perfectly ordered crystals, without zero-point energy, spin–orbit coupling or a Hubbard U. VASP gives the energies, forces and stresses, and our own optimiser moves the atoms and the cell, with the stress corrected for the finite cutoff.", "caveats": ["Spin–orbit coupling, which is left out, may narrow or close this gap. In our tests on 186 insulators with lead, pooled over methods from PBE and r²SCAN to hybrids and G₀W₀, it took 0.3 eV off the gap in the median, and up to 1.4."]}, "values": {"volume_Å3_per_atom": 35.67, "density_g_per_cm3": 8.19, "formation_energy_eV_per_atom": -0.354, "band_gap_eV": 0.33, "least_direct_gap_eV": 0.33, "magnetic_order": "none"}, "structure": {"cell": {"a": 9.131, "c": 13.691}, "sites": [["Tl", "16l", 0.1469, 0.6469, 0.1574], ["Pb", "4c", 0, 0, 0], ["Te", "4a", 0, 0, 0.25], ["Te", "8h", 0.3346, 0.8346, 0]], "relaxed_in": "BEEF-vdW", "starting_structure": "a measured one from the Crystallography Open Database", "before_relaxation": {"space_group": "I4/mcm", "cell": {"a": 8.849, "c": 13.059}, "sites": [["Tl", "16l", 0.1476, 0.6476, 0.162], ["Pb", "4c", 0, 0, 0], ["Te", "4a", 0, 0, 0.25], ["Te", "8h", 0.336, 0.836, 0]]}}, "measured": ["Measured at an unlisted temperature: a = 8.849 Å and c = 13.059 Å (Inorganic Materials (USSR) 24, 1265, 1988; COD 1539243). The relaxed volume is 11.6% larger. In the measured cell, the relaxed fractional coordinates put every atom within 0.07 Å of its measured place."], "notes_on_the_results": {"notes": ["Relaxed Tl₄PbTe₃: space group I4/mcm, 16 atoms in the primitive cell, 35.67 Å³ per atom, 8.19 g/cm³", "Neighbours: Tl has 5 Te (1 at 3.24, 2 at 3.58 and 2 at 3.71 Å) and 4 Tl (1 at 3.68, 2 at 3.69 and 1 at 3.79 Å). Pb has 6 Te (4 at 3.41 and 2 at 3.42 Å) [PbTe₆ octahedron]. Te1 has 2 Pb at 3.42 Å and 8 Tl at 3.71 Å. Te2 has 6 Tl (2 at 3.24 and 4 at 3.58 Å) and 2 Pb at 3.41 Å.", "Formation energy: −0.354 eV per atom, from hcp Tl (space group P6_3/mmc), fcc Pb (space group Fm-3m) and trigonal Te (space group P3_121).", "Magnetism: no moments survive from a start with parallel spins.", "Band gap (BEEF-vdW): 0.33 eV, direct, at Γ. Spin–orbit coupling, which is left out, may narrow or close this gap. In our tests on 186 insulators with lead, pooled over methods from PBE and r²SCAN to hybrids and G₀W₀, it took 0.3 eV off the gap in the median, and up to 1.4."]}, "run_times": {"this_calculation": ["VASP, BEEF-vdW single point (16 atoms, 2×2×2 k-mesh, spin-polarised, light settings): 3.2 min on 32 vCPUs (AMD EPYC).", "The learned potential PET-OMat, finite-difference Hessian to precondition DFT's relaxation, 2 runs (16 atoms): 11 s each on 4 vCPUs (Intel Xeon).", "VASP, BEEF-vdW relaxation, 2 runs (16 atoms): 4.5 min (16 k-points, 4 steps) and 7.5 min (75 k-points, 3 steps) on 32 vCPUs (Intel Xeon).", "VASP, BEEF-vdW single point with band energies (16 atoms, 75 k-points, bands at 45 k-points): 5.7 min on 32 vCPUs (AMD EPYC).", "Together these used 11 vCPU-hours."]}}